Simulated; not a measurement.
{"formula": "Ti5NiPd4", "space_group": "P4/mmm", "property": "electric field gradients and quadrupole couplings", "method": {"name": "r²SCAN", "program": "our DFT code", "known_error": "In our tests on 74 crystals, none a known magnet or with a U, 83 quadrupole couplings lay typically 10% from the measured ones, but small ones can be far off, and in four salts with nearly degenerate d orbitals Fe's Mössbauer splittings were mostly 1.6 to 3 times too large."}, "notes": ["The gradients are for atoms at rest. Vzz is the tensor's principal value of largest size. A coupling is the size of eQVzz/h, for the isotope's tabulated quadrupole moment Q (Stone, IAEA, INDC(NDS)-0833, 2021). A site's number counts its element's sites in the structure's order.", "The gradient at Ni is less sure than the known error says. In our repeats of gradients over 0.3 × 10²¹ V/m² that passed our other checks, our DFT code's and VASP's sizes differed by over a quarter at 17 of 48 sites of Ni and 12 of 44 of Ir, against 4% of all others.", "The gradients are those of the magnetic state, whose order, uneven filling of the orbitals or slight distortion can give a site a gradient or an asymmetry that the structure's symmetry forbids. Where it makes a site's atoms differ, the largest is given. An NQR line leaves out the hyperfine field of that order, which would split it.", "The remaining notes are on the crystal's structure and ground state.", "r²SCAN can give a metal moments that are too large, or that the real one lacks, and can choose the wrong order."], "caution": "Some of these results are doubtful; see the notes after them.", "structure": {"cell": {"a": 2.828, "c": 18.769}, "sites": [["Ti", "1a", 0, 0, 0], ["Ti", "2g", 0, 0, 0.2054], ["Ti", "2g", 0, 0, 0.4111], ["Ni", "1d", 0.5, 0.5, 0.5], ["Pd", "2h", 0.5, 0.5, 0.1029], ["Pd", "2h", 0.5, 0.5, 0.3081]], "relaxed_in": "r²SCAN", "starting_structure": "a calculated one from the Alexandria database"}, "values": {"sites": {"Ti1": {"Vzz_1e21_V_per_m2": 0.33, "asymmetry": 0.0, "Vzz_axis": "along c", "isotope": "49Ti", "quadrupole_coupling_size_MHz": 1.96, "highest_NQR_line_MHz": 0.42}, "Ti2": {"Vzz_1e21_V_per_m2": 0.3, "asymmetry": 0.0, "Vzz_axis": "along c", "isotope": "49Ti", "quadrupole_coupling_size_MHz": 1.81, "highest_NQR_line_MHz": 0.388}, "Ti3": {"Vzz_1e21_V_per_m2": 0.46, "asymmetry": 0.0, "Vzz_axis": "along c", "isotope": "49Ti", "quadrupole_coupling_size_MHz": 2.77, "highest_NQR_line_MHz": 0.593}, "Ni": {"Vzz_1e21_V_per_m2": -0.28, "asymmetry": 0.0, "isotope": "61Ni", "quadrupole_coupling_size_MHz": 1.12, "highest_NQR_line_MHz": 0.558}, "Pd1": {"Vzz_1e21_V_per_m2": -0.17, "asymmetry": 0.0, "isotope": "105Pd", "quadrupole_coupling_size_MHz": 2.65, "highest_NQR_line_MHz": 0.795}, "Pd2": {"Vzz_1e21_V_per_m2": 0.9, "asymmetry": 0.0, "isotope": "105Pd", "quadrupole_coupling_size_MHz": 14.3, "highest_NQR_line_MHz": 4.29}}}, "ground_state": {"method": "r²SCAN", "program": "our DFT code", "energy_above_hull_meV_per_atom": 26, "magnetic_order": "ferrimagnetic", "kind_of_order_is_decided_in_this_method": false}, "notes_on_the_results": {"notes": ["At Ti1, a coarser mesh of k-points changes the gradient by 6%.", "At Ti2, a coarser mesh of k-points changes the gradient by 6%.", "The gradient at Pd1 and Pd2 is what is left of large parts that cancel. In our repeats of gradients over 0.3 × 10²¹ V/m² that passed our other checks, our DFT code's and VASP's sizes differed by over a quarter at 3 of 36 sites of Pd and 12 of 55 of Pt.", "At Ni, Pd1 and Pd2, a coarser mesh of k-points may change the gradient by up to a quarter, or by 0.04 × 10²¹ V/m² where it is small.", "The remaining notes are on the crystal's structure and ground state.", "The magnetic order is undecided, since the lowest states are too close to rank with confidence."]}, "run_times": {"this_property": ["Our DFT code, r²SCAN single point with electric field gradients, 2 runs (10 atoms, spin-polarised): 59 s (1,296 k-points) and 1.9 min (2,646 k-points) on 16 vCPUs (AMD EPYC)."]}}